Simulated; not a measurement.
{"formula": "V2RhPd6", "space_group": "C2/m", "property": "plasma frequency and Fermi velocity", "method": {"name": "r²SCAN", "program": "The DFT code and BoltzTraP2 26.3.1", "known_error": "In our tests on 28 metals, its plasma frequencies missed the measured ones by 13% in the median and were mostly too high, most of all in the magnets Fe and FeSn, at 1.7 and 2.6 times the measured."}, "notes": ["The sums over the Fermi surface are at 300 K, without spin–orbit coupling, averaged over magnetic domains. The plasma frequency is Drude's, unscreened. All electrons are taken to have one mean free path λ, which isn't calculated. Correlations that make electrons heavier are left out.", "These are the figures of the magnetic order that is given, and can change much with that order.", "The remaining notes are on the crystal's structure and ground state.", "r²SCAN can give a metal moments that are too large, or that the real one lacks, and can choose the wrong order."], "caution": "Some of these results are doubtful; see the notes after them.", "values": {"plasma_frequency_eV": 2.74, "rms_fermi_velocity_1e5_m_per_s": 2.11, "resistivity_times_mean_free_path_1e-16_ohm_m2": 15.3, "lowest_plasma_frequency_eV": 2.6, "highest_plasma_frequency_eV": 2.9, "resistivity_times_mean_free_path_along_best_axis_1e-16_ohm_m2": 14.1, "resistivity_times_mean_free_path_along_worst_axis_1e-16_ohm_m2": 16.8}, "structure": {"cell": {"a": 11.739, "b": 3.789, "c": 6.15, "beta": 108.39}, "sites": [["V", "4i", 0.4444, 0, 0.68], ["Rh", "2a", 0, 0, 0], ["Pd", "4i", 0.1049, 0, 0.6619], ["Pd", "4i", 0.2176, 0, 0.3359], ["Pd", "4i", 0.3357, 0, 1]], "relaxed_in": "r²SCAN", "starting_structure": "a calculated one from the Alexandria database"}, "ground_state": {"method": "r²SCAN", "program": "dft", "energy_above_hull_meV_per_atom": 41, "magnetic_order": "antiferromagnetic"}, "notes_on_the_results": {"notes": ["The plasma frequency is 2.90 eV at 8° from a, 2.70 along b and 2.60 at 8° from the normal to the ab plane, with a root mean square of 2.74. On their own k-mesh, these sums have 0.93 states per eV and atom at the Fermi level.", "The resistivity times λ is 14.1 × 10⁻¹⁶ Ω m² at 8° from a, 15.2 along b and 16.8 at 8° from the normal to the ab plane, with a harmonic mean of 15.3.", "A check of the slopes at some points suggests that the interpolation makes the plasma frequency about 4% too low."]}, "run_times": {"this_property": ["r²SCAN single point with band energies, 57 runs (18 atoms, 392 k-points, spin-polarised): from 73 s (bands at 302 k-points) to 2.4 min (bands at 303 k-points) on 16 vCPUs (AMD EPYC), summing to 1.8 h.", "BoltzTraP2, band interpolation and Boltzmann transport, 3 runs (18 atoms, 24 bands): from 6 s (170 irreducible k-points) to 12 s (1,171 irreducible k-points) on 4 vCPUs (AMD EPYC), summing to 26 s.", "BoltzTraP2, band interpolation and Boltzmann transport, 2 runs (18 atoms, 24 bands): 26 s (3,214 irreducible k-points) and 3.4 min (9,376 irreducible k-points) on 32 vCPUs.", "Together these used 31 vCPU-hours."]}}